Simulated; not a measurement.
{"formula": "ZrTi2Ni2Pd2As4", "space_group": "Pm", "property": "Seebeck coefficient against doping and temperature", "of": {"carriers": "holes"}, "method": {"name": "Boltzmann equation at a constant relaxation time, on r²SCAN's bands with spin–orbit coupling", "program": "The DFT code and BoltzTraP2 26.3.1", "known_error": "In our tests on six undoped semimetals at 300 K, it had the wrong sign in four, and missed the measured coefficients by 9 to 177 μV/K. In later tests with the DFT code on ScAs and WSi₂, whose bands overlap by over 1 eV, it had the right signs, and missed their small coefficients by up to 7 μV/K. Our only test on a doped crystal whose bands overlap by over 0.1 eV in r²SCAN was Cu₃SbSe₄, which is really a semiconductor, and there it missed measured coefficients by up to 340 μV/K."}, "notes": ["BoltzTraP2 interpolated the bands from 637 k-points that symmetry leaves distinct, and misses further points near the edges by about 3 meV.", "Each mass is that of one parabolic band with as many holes and the same conductivity or Seebeck coefficient. Those are of the holes alone, and count the undoped crystal's own among them.", "The values without an axis are for grains of all orientations side by side. In so low a symmetry the axes are the conductivity's principal ones, which are found anew at each doping and temperature.", "While one sign of carrier conducts, the coefficient depends on how the relaxation time changes with energy, and not on its length. The second set of values has scattering in proportion to the density of states, which in doped crystals missed measurements by more, nearly always falling short, and sometimes had the wrong sign. Among undoped semimetals it had the measured sign in CoSi, NbP, NbAs, TaAs and ScAs, but on r²SCAN's bands not in Fe₂VAl.", "Doping only moves the Fermi level in the static crystal's bands, which is crude at 10²¹ per cm³. Phonon drag and polarons are left out, and whether the crystal can be so doped or so heated isn't calculated."], "caution": "Some of these results are doubtful; see the notes after them.", "values": {"net_doping_per_cm3": [1e+18, 1e+19, 1e+20, 1e+21], "seebeck_coefficient_microvolt_per_K": {"300 K": [-14, -13, -4, 33], "600 K": [-8, -8, -1, 39], "900 K": [-1, 0, 4, 33]}, "seebeck_coefficient_with_scattering_by_density_of_states_microvolt_per_K": {"300 K": [35, 34, 32, 10], "600 K": [40, 40, 38, 20], "900 K": [40, 40, 39, 23]}, "seebeck_coefficient_by_axis_microvolt_per_K": {"best conducting": {"300 K": [6, 7, 12, 44], "600 K": [25, 26, 31, 55], "900 K": [37, 37, 40, 54]}, "second": {"300 K": [-25, -23, -8, 26], "600 K": [-19, -18, -10, 33], "900 K": [-13, -12, -8, 27]}, "third": {"300 K": [-45, -45, -40, 0], "600 K": [-75, -75, -72, -22], "900 K": [-80, -80, -78, -38]}}, "conductivity_over_relaxation_time_1e18_per_ohm_m_s": {"300 K": [18, 17, 17, 27], "600 K": [22, 22, 22, 27], "900 K": [26, 26, 27, 29]}, "conductivity_over_relaxation_time_by_axis_1e18_per_ohm_m_s": {"best conducting": {"300 K": [25, 25, 26, 43], "600 K": [31, 31, 31, 45], "900 K": [37, 37, 38, 47]}, "second": {"300 K": [18, 18, 17, 31], "600 K": [24, 24, 24, 29], "900 K": [29, 29, 29, 31]}, "third": {"300 K": [9.6, 9.5, 8.9, 8.0], "600 K": [11, 11, 11, 8.3], "900 K": [13, 13, 13, 10]}}, "undoped_seebeck_coefficient_microvolt_per_K": {"300 K": -14, "600 K": -8, "900 K": -1}, "undoped_seebeck_coefficient_with_scattering_by_density_of_states_microvolt_per_K": {"300 K": 35, "600 K": 40, "900 K": 40}, "undoped_seebeck_coefficient_by_axis_microvolt_per_K": {"best conducting": {"300 K": 6, "600 K": 25, "900 K": 37}, "second": {"300 K": -25, "600 K": -19, "900 K": -13}, "third": {"300 K": -46, "600 K": -75, "900 K": -80}}, "undoped_conductivity_over_relaxation_time_1e18_per_ohm_m_s": {"300 K": 18, "600 K": 22, "900 K": 26}, "undoped_conductivity_over_relaxation_time_by_axis_1e18_per_ohm_m_s": {"best conducting": {"300 K": 25, "600 K": 31, "900 K": 37}, "second": {"300 K": 18, "600 K": 24, "900 K": 29}, "third": {"300 K": 9.6, "600 K": 11, "900 K": 13}}, "undoped_carriers_of_each_sign_per_cm3": {"300 K": 2.5e+20, "600 K": 4.2e+20, "900 K": 6.7e+20}, "fermi_level_below_the_valence_band_top_eV": {"300 K": [0.16, 0.16, 0.17, 0.3], "600 K": [0.18, 0.18, 0.19, 0.29], "900 K": [0.2, 0.2, 0.21, 0.29]}, "conductivity_mass_in_electron_masses": {"300 K": [0.75, 0.75, 0.78, 1.1], "600 K": [0.92, 0.92, 0.94, 1.2], "900 K": [1.2, 1.2, 1.2, 1.4]}, "seebeck_mass_in_electron_masses": {"300 K": [0.95, 0.95, 1.0, 1.3], "600 K": [1.1, 1.1, 1.1, 1.1], "900 K": [1.1, 1.1, 1.1, 1.1]}, "highest_power_factor_over_relaxation_time_1e10_W_per_m_K2_s": {"300 K": 3.0, "600 K": 4.3, "900 K": 3.3}, "doping_at_that_power_factor_per_cm3": {"300 K": 9e+20, "600 K": 1e+21, "900 K": 1e+21}, "seebeck_coefficient_at_that_power_factor_microvolt_per_K": {"300 K": 34, "600 K": 39, "900 K": 33}, "overlap_of_these_bands_eV": 0.28}, "structure": {"cell": {"a": 6.324, "b": 3.785, "c": 7.435, "beta": 91.25}, "sites": [["Zr", "1a", 0, 0, 0], ["Ti", "1b", 0.0734, 0.5, 0.3795], ["Ti", "1b", 0.5664, 0.5, 0.4919], ["Ni", "1a", 0.3916, 0, 0.2499], ["Ni", "1a", 0.9053, 0, 0.6272], ["Pd", "1b", 0.1763, 0.5, 0.7498], ["Pd", "1b", 0.6845, 0.5, 0.1147], ["As", "1a", 0.2956, 0, 0.5545], ["As", "1a", 0.7842, 0, 0.3284], ["As", "1b", 0.2924, 0.5, 0.0823], ["As", "1b", 0.764, 0.5, 0.7852]], "relaxed_in": "r²SCAN", "starting_structure": "a calculated one from the Open Quantum Materials Database"}, "ground_state": {"method": "r²SCAN", "program": "dft", "energy_above_hull_meV_per_atom": 16, "magnetic_order": "none"}, "notes_on_the_results": {"notes": ["The undoped crystal's own electrons and holes change the coefficient by 10 μV/K or more up to 10²⁰ per cm³ at 300 K, up to 10²¹ at 600 K and up to 10²¹ at 900 K, and the second set's often at heavier doping and lower temperature too. Those values, of which some even have their sign reversed, hang on the overlap, and on giving electrons and holes the same relaxation time. r²SCAN can close a real gap.", "The bands have an overlap of 0.28 eV, against an overlap of 0.30 eV without spin–orbit coupling. A narrow gap or an overlap can change much with the method, and these results with it.", "Within 0.3 eV of their top, the valence bands have maxima at a point near k = (0.43, 0, −0.1) (2 valleys). Here k is in the reciprocal axes of the conventional cell. Valleys with a barrier of under 15 meV between them count as one.", "If the real crystal has a gap, even HSE06 may leave it too narrow or closed, since the structure was relaxed without one, which can move the bonds that set it.", "The undoped values hang on the overlap, and the coefficient above all on the assumption that electrons and holes have the same relaxation time. At 300, 600 and 900 K the two sets disagree even in its sign, so the bands alone don't settle it.", "The highest power factor is sought among the dopings of 10¹⁷ to 10²¹ per cm³ that give the coefficient the carriers' own sign, and leave the Fermi level within 0.5 eV of the overlap. At 600 and 900 K it is still rising at one of those limits. At 300, 600 and 900 K its coefficient is under 100 μV/K in size, so the carriers' own conduction of heat would leave a poor thermoelectric."]}, "run_times": {"this_property": ["r²SCAN+SOC single point with band energies, 6 runs (11 atoms, 288 k-points): from 47 s (bands at 143 k-points) to 3.7 min (bands at 126 k-points) on 16 vCPUs, summing to 13 min.", "BoltzTraP2, band interpolation and Boltzmann transport (11 atoms, 24 bands, 637 irreducible k-points): 29 s on 4 vCPUs (AMD EPYC).", "BoltzTraP2, band interpolation and search for valleys (11 atoms, 24 bands, 637 irreducible k-points): 19 s on 4 vCPUs (AMD EPYC).", "Together these used 3.6 vCPU-hours."]}}